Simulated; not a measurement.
{"formula": "CaU2Si2O10(OH)2·5H2O", "space_group": "P2_1", "property": "a calculation that gave no result", "of": {"calculation": "Bader's analysis"}, "method": {"name": "Bader's analysis, for the crystal as relaxed in r²SCAN", "program": "dft"}, "notes": ["The remaining notes are on the crystal's structure and ground state.", "Where empty 5f levels set the gap, that in r²SCAN can be far narrower than a hybrid functional's, and we haven't tested it against measurement.", "With spin–orbit coupling a gap in r²SCAN is usually too narrow, so it needn't be nearer the real one than the gap without."], "caution": "The crystal's structure or ground state is in some doubt; see the notes after the results.", "structure": {"cell": {"a": 6.676, "b": 7.012, "c": 15.834, "beta": 97.88}, "sites": [["Ca", "2a", 0.2319, 0.0074, 0.2322], ["U", "2a", 0.3637, 0.899, 0.9937], ["U", "2a", 0.3655, 0.9654, 0.4952], ["H", "2a", 0.0322, 0.5325, 0.6279], ["H", "2a", 0.03, 0.3357, 0.3404], ["H", "2a", 0.1483, 0.3358, 0.8231], ["H", "2a", 0.0761, 0.3443, 0.1218], ["H", "2a", 0.1843, 0.5903, 0.7095], ["H", "2a", 0.1762, 0.1208, 0.71], ["H", "2a", 0.2148, 0.4376, 0.1973], ["H", "2a", 0.265, 0.606, 0.3062], ["H", "2a", 0.2835, 0.0696, 0.7999], ["H", "2a", 0.4197, 0.7469, 0.7932], ["H", "2a", 0.4332, 0.7665, 0.6959], ["H", "2a", 0.4585, 0.6587, 0.2652], ["Si", "2a", 0.1582, 0.3999, 0.9628], ["Si", "2a", 0.1578, 0.4639, 0.4674], ["O", "2a", 0.0276, 0.8963, 0.9826], ["O", "2a", 0.026, 0.9725, 0.477], ["O", "2a", 0.0407, 0.5818, 0.6869], ["O", "2a", 0.0672, 0.4063, 0.8603], ["O", "2a", 0.0769, 0.4595, 0.3639], ["O", "2a", 0.1516, 0.317, 0.1782], ["O", "2a", 0.264, 0.1734, 0.7583], ["O", "2a", 0.3107, 0.6635, 0.2561], ["O", "2a", 0.3147, 0.2218, 0.9806], ["O", "2a", 0.3124, 0.6436, 0.4819], ["O", "2a", 0.3146, 0.2901, 0.4957], ["O", "2a", 0.3147, 0.5746, 0.9901], ["O", "2a", 0.357, 0.8889, 0.8777], ["O", "2a", 0.357, 0.984, 0.3799], ["O", "2a", 0.375, 0.9161, 0.1091], ["O", "2a", 0.3807, 0.9441, 0.6103], ["O", "2a", 0.4424, 0.6741, 0.7426]], "relaxed_in": "r²SCAN", "starting_structure": "a measured one from the Crystallography Open Database"}, "ground_state": {"method": "r²SCAN", "program": "dft", "energy_above_hull_meV_per_atom": 0, "magnetic_order": "none"}, "notes_on_the_results": {"notes": ["The DFT code has no result, since this run didn't finish.", "The remaining notes are on the crystal's structure and ground state.", "The ground state's band edges weren't searched for again with spin–orbit coupling, so its gap with that may be too wide."]}, "run_times": {"this_calculation": ["r²SCAN single point with Bader charges, stopped by an error, 3 runs (68 atoms, 60 k-points): 2.1 to 6.9 min each on 16 vCPUs (AMD EPYC), summing to 12 min."]}}